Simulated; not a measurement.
{"fragment": "SiCl3I", "formula": "SiCl3I", "face": "NiSi(111)", "about": "Part of a network of reactions for the thermal atomic layer deposition of NiSi on itself. The slab was cut from the crystal at rev-vdW-DF2's lattice (a = 5.156, b = 3.364, c = 5.600 Å), and is 8.2 Å thick, with its lowest 57% of atoms held and Ni and Si outermost. In rev-vdW-DF2 it had the lowest surface energy, by only 1 to 3%, of 39 endings of 9 low-index faces that aren't polar, each in its smallest cell, at chemical potentials midway between those of the film's equilibria with its two neighbouring solids. In rev-vdW-DF2's tests of this slab with Cl, CO and an adatom, a finer k-mesh than the energies' moved an energy of adsorption by up to 0.01 eV (0.8%), a wider cell (where the site was the same) by 0.009 eV (0.7%), and more held layers by 0.03 eV (2.3%), where the percentages are of those energies' mean size.", "method": "Plane-wave PAW DFT. rev-vdW-DF2 made the structures and vibrations, from starts that learned potentials proposed, and r²SCAN+rVV10, optB88-vdW and RPBE are single points on those structures. optB88-vdW is close kin to rev-vdW-DF2, so their agreement shows little, and RPBE has no dispersion, so it binds large fragments too weakly. A star marks what is adsorbed. Each fragment is alone in its cell on a clean face, where a film that grows is crowded and rough. Energies are electronic, with no zero-point energy unless they say so. The slab is Ni42Si48, with its lowest 51 atoms held, in a cell of 1.16 nm² by 27.5 Å, with a dipole correction. Its k-mesh is 2×2 shifted for structures and 3×3 shifted for energies, which are extrapolated from a Gaussian smearing of 0.2 eV. Each energy had a search for lower electronic states. rev-vdW-DF2's also tested for a magnet, and the other methods have spin only where it found one. Free molecules and solids were relaxed in rev-vdW-DF2 too, in cells and meshes of their own, and each method has one cutoff for them and the slab. Atoms count as bonded within 1.22 times the sum of their covalent radii plus 0.1 Å, and hollows of different stacking aren't told apart. Wavenumbers are with the slab held still, so by the reduced mass the stretch of a bond to one of its atoms is too low, by up to about half where that atom is much the lighter.", "search": "The learned potential PET-MAD relaxed 112 starts, which were made by bringing the free molecule down onto the face, so a form that lies behind a barrier isn't among them. It then tried 96 changes to the lowest. Another learned potential relaxed 144 more starts. DFT relaxed 5 of the proposed structures.", "known_errors": ["Against 9 binding energies of H, O and small molecules on Ru, Rh and Ir, derived from measurements, the mean absolute error was 0.33 eV (29% of the mean size) in rev-vdW-DF2, 0.49 (43%) in r²SCAN+rVV10, 0.33 (29%) in optB88-vdW and 0.29 (25%) in RPBE. In rev-vdW-DF2, all of them were too strong. RPBE's error is mostly that of NH₃ and two alkanes, which it binds too weakly or not at all. In rev-vdW-DF2, 7 differences between them of over 0.2 eV (0.61 on average) were 25% off, and 100% had the right sign. So rev-vdW-DF2 missed our pass mark (0.2 eV and 25%, with differences under 50% off and 85% right in sign). Trends between faces are barely tested. No measured case had a halogen, a precursor or a large ligand, or was on Mo or a compound.", "A random 75 early fragments were searched again, about three times as hard and from another seed. In rev-vdW-DF2 that found a state over 0.1 eV lower (3% of a mean formation energy) in 6 of them, by at most 0.8 eV. The larger ones among them had had about 50 to 65 starts on PET-MAD, where later ones have 112."], "adsorption_energy_eV": {"reaction": "SiCl3I(g) → SiCl3I*", "rev-vdW-DF2": -0.57, "r²SCAN+rVV10": -0.61, "optB88-vdW": -0.67, "RPBE": 0.23, "range": "0.90 eV, 173% of their mean size (0.10 eV without RPBE)", "signs": "differ, but only by RPBE's"}, "formation_energy_eV": {"reaction": "3 HCl(g) + SiH4(g) + HI(g) → SiCl3I* + 4 H2(g)", "rev-vdW-DF2": -3.57, "r²SCAN+rVV10": -3.75, "optB88-vdW": -3.76, "RPBE": -2.39, "range": "1.37 eV, 41% of their mean size (0.19 eV without RPBE)", "signs": "agree"}, "desorption": {"about": "Whole, by detailed balance with an ideal gas, assuming that every collision sticks with no barrier, on 15 sites a nm². It may react sooner. The adsorbate's atoms vibrate harmonically on a rigid slab, with imaginary modes and those under 50 cm⁻¹ raised to that, which understates the entropy of what is loosely bound.", "°C": [200, 300, 400], "rev-vdW-DF2_zero_point_change_on_adsorbing_eV": 0.02, "free_energy_of_adsorption_at_10_Pa_eV": {"rev-vdW-DF2": [0.71, 0.96, 1.21], "r²SCAN+rVV10": [0.67, 0.92, 1.17], "optB88-vdW": [0.61, 0.86, 1.11]}, "log10_rate_constant_per_s": {"rev-vdW-DF2": [11.2, 12.1, 12.6], "r²SCAN+rVV10": [10.8, 11.7, 12.3], "optB88-vdW": [10.2, 11.2, 11.9], "range": [1.0, 0.9, 0.7]}, "unbound_at_this_structure_or_too_weakly_bound_for_a_rate_in": ["RPBE"]}, "in_rev-vdW-DF2": {"bonded": "no bond to the slab", "bonds_to_the_slab_Å": "none, and the nearest contact is 3.26 Å", "own_bonds_Å": {"Cl1–Si2": 2.04, "Si2–Cl3": 2.04, "Si2–Cl4": 2.04, "Si2–I5": 2.47}, "bader_charge_e": 0.01, "bader_charges_e": {"Cl1": -0.72, "Si2": 2.54, "Cl3": -0.71, "Cl4": -0.72, "I5": -0.37}, "work_function_eV": {"clean": 4.92, "with_it": 4.64}, "largest_move_of_a_slab_atom_Å": 0.07, "wavenumbers_cm-1": "6 14 17 26 34 35 108 109 148 180 181 301 478 574 582", "poses_and_their_eV_above_it_on_the_structures_mesh": [["no bond to the slab", 0.0], ["I to 1 Si", 0.01]], "structure_Å": "Cl1 0.00 0.00 3.55; Si2 -0.34 1.98 3.89; Cl3 -0.65 2.30 5.88; Cl4 1.28 3.06 3.27; I5 -2.35 2.69 2.64"}, "run_times": ["a search for a fragment's poses with the learned potential PET-MAD (95 atoms): 809 s on 16 vCPUs (Intel Xeon).", "relaxations with a learned potential, and not DFT (95 atoms): 30 s on one shared H100.", "rev-vdW-DF2 relaxation of a slab, 6 runs (90 to 95 atoms): 40 to 1,218 s each on 16 vCPUs (AMD EPYC, Intel Xeon).", "rev-vdW-DF2 single point on a slab, with a search for lower electronic states, 4 runs (90 to 95 atoms): 25 to 597 s each on 16 vCPUs (AMD EPYC, Intel Xeon).", "r²SCAN+rVV10 single point on a slab, with a search for lower electronic states, 2 runs (90 to 95 atoms): 155 to 171 s each on 16 vCPUs (AMD EPYC).", "optB88-vdW single point on a slab, with a search for lower electronic states, 2 runs (90 to 95 atoms): 38 to 62 s each on 16 vCPUs (AMD EPYC).", "RPBE single point on a slab, with a search for lower electronic states, 2 runs (90 to 95 atoms): 40 to 117 s each on 16 vCPUs (AMD EPYC, Intel Xeon).", "rev-vdW-DF2 force constants of an adsorbate by finite differences in the DFT code (95 atoms): 391 s on 16 vCPUs (AMD EPYC)."]}